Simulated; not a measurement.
{"fragment": "SiH2OCH(CH2N(CH3)2)(CH3)", "formula": "SiC5H14NO", "face": "NiSi₂(111)", "about": "Part of a network of reactions for the thermal atomic layer deposition of NiSi2 on itself. The slab was cut from the crystal at rev-vdW-DF2's lattice (a = 5.437 Å), and is 10.9 Å thick, with its lowest 50% of atoms held and Si outermost. In rev-vdW-DF2 it had the lowest surface energy of 18 endings of 9 low-index faces that aren't polar, each in its smallest cell, at chemical potentials midway between those of the film's equilibria with its two neighbouring solids. In rev-vdW-DF2's tests of this slab with Cl, CO and an adatom, a finer k-mesh than the energies' moved an energy of adsorption by up to 0.02 eV (2.5%), a wider cell (where the site was the same) by 0.009 eV (1.1%), and more held layers by 0.01 eV (1.2%), where the percentages are of those energies' mean size.", "method": "Plane-wave PAW DFT. rev-vdW-DF2 made the structures and vibrations, from starts that learned potentials proposed, and r²SCAN+rVV10, optB88-vdW and RPBE are single points on those structures. optB88-vdW is close kin to rev-vdW-DF2, so their agreement shows little, and RPBE has no dispersion, so it binds large fragments too weakly. A star marks what is adsorbed. Each fragment is alone in its cell on a clean face, where a film that grows is crowded and rough. Energies are electronic, with no zero-point energy unless they say so. The slab is Ni36Si72, with its lowest 54 atoms held, in a cell of 1.15 nm² by 30 Å, with a dipole correction. Its k-mesh is 2×2 shifted for structures and 3×3 shifted for energies, which are extrapolated from a Gaussian smearing of 0.2 eV. Each energy had a search for lower electronic states. rev-vdW-DF2's also tested for a magnet, and the other methods have spin only where it found one. Free molecules and solids were relaxed in rev-vdW-DF2 too, in cells and meshes of their own, and each method has one cutoff for them and the slab. Atoms count as bonded within 1.22 times the sum of their covalent radii plus 0.1 Å, and hollows of different stacking aren't told apart. Wavenumbers are with the slab held still, so by the reduced mass the stretch of a bond to one of its atoms is too low, by up to about half where that atom is much the lighter.", "search": "The learned potential PET-MAD relaxed 112 starts, which were made by docking it at random sites. It then tried 96 changes to the lowest. Another learned potential relaxed 144 more starts. DFT relaxed 3 of the proposed structures.", "known_errors": ["Against 9 binding energies of H, O and small molecules on Ru, Rh and Ir, derived from measurements, the mean absolute error was 0.33 eV (29% of the mean size) in rev-vdW-DF2, 0.49 (43%) in r²SCAN+rVV10, 0.33 (29%) in optB88-vdW and 0.29 (25%) in RPBE. In rev-vdW-DF2, all of them were too strong. RPBE's error is mostly that of NH₃ and two alkanes, which it binds too weakly or not at all. In rev-vdW-DF2, 7 differences between them of over 0.2 eV (0.61 on average) were 25% off, and 100% had the right sign. So rev-vdW-DF2 missed our pass mark (0.2 eV and 25%, with differences under 50% off and 85% right in sign). Trends between faces are barely tested. No measured case had a halogen, a precursor or a large ligand, or was on Mo or a compound.", "A random 75 early fragments were searched again, about three times as hard and from another seed. In rev-vdW-DF2 that found a state over 0.1 eV lower (3% of a mean formation energy) in 6 of them, by at most 0.8 eV. The larger ones among them had had about 50 to 65 starts on PET-MAD, where later ones have 112."], "first_starts_that_became_something_else_on_PET-MAD": {"SiHOCH(CH2N(CH3)2)(CH3)* + H*": 4, "dmap* + SiH2*": 4, "cyclo[CH(CH3)CH2N(CH3)2SiH2O]*": 3, "cyclo[CH(CH3)CH2N(CH3)2SiHO]* + H*": 2}, "formation_energy_eV": {"reaction": "5 CH4(g) + NH3(g) + H2O(g) + SiH4(g) → SiH2OCH(CH2N(CH3)2)(CH3)* + 7.5 H2(g)", "rev-vdW-DF2": 2.33, "r²SCAN+rVV10": 2.68, "optB88-vdW": 2.16, "RPBE": 5.22, "range": "3.06 eV, 99% of their mean size (0.52 eV without RPBE)", "signs": "agree"}, "in_rev-vdW-DF2": {"bonded": "N to 1 Si; Si to 1 Si", "bonds_to_the_slab_Å": {"N10–Si(s)": [2.17], "Si20–Si(s)": [2.35]}, "own_bonds_Å": {"C1–C5": 1.52, "C5–C7": 1.52, "C7–N10": 1.5, "N10–C11": 1.49, "N10–C15": 1.49, "C5–O19": 1.43, "O19–Si20": 1.68, "Si20–H21": 1.5, "Si20–H22": 1.5}, "bader_charge_e": 0.01, "bader_charges_e": {"C1": 0.01, "C5": 0.5, "C7": 0.28, "N10": -1.06, "C11": 0.27, "C15": 0.27, "O19": -1.34, "Si20": 2.13}, "work_function_eV": {"clean": 4.74, "with_it": 3.79}, "largest_move_of_a_slab_atom_Å": 0.14, "wavenumbers_cm-1": "55 72 74 102 113 129 168 206 212 221 241 267 300 310 322 339 422 439 455 497 530 684 709 775 807 873 893 904 941 973 999 1047 1073 1085 1133 1147 1173 1214 1266 1286 1342 1354 1369 1385 1398 1415 1421 1428 1434 1437 1443 1449 2081 2134 2850 2907 2926 2934 2937 2984 2998 3000 3010 3016 3044 3089", "poses_and_their_eV_above_it_on_the_structures_mesh": [["N to 1 Si; Si to 1 Si", 0.0], ["N to 1 Si; Si to 1 Si", 0.1], ["N to 1 Si; Si to 1 Si", 0.13]], "structure_Å": "C1 0.00 0.00 3.41; H2 0.09 0.11 4.50; H3 0.54 -0.90 3.08; H4 -1.06 -0.14 3.15; C5 0.54 1.25 2.71; H6 0.42 1.12 1.62; C7 2.02 1.39 3.01; H8 2.51 0.44 2.73; H9 2.17 1.55 4.09; N10 2.79 2.47 2.30; C11 2.40 3.83 2.76; H12 1.35 4.02 2.53; H13 3.04 4.56 2.25; H14 2.56 3.90 3.85; C15 4.22 2.26 2.64; H16 4.56 1.30 2.21; H17 4.81 3.08 2.23; H18 4.33 2.23 3.73; O19 -0.19 2.40 3.13; Si20 -1.56 2.85 2.27; H21 -2.78 2.10 2.75; H22 -1.74 4.30 2.55; Si(s) 2.62 2.44 0.14; Si(s) -1.23 2.47 -0.02"}, "run_times": ["a search for a fragment's poses with the learned potential PET-MAD (130 atoms): 1,793 s on 16 vCPUs (Intel Xeon).", "relaxations with a learned potential, and not DFT (130 atoms): 34 s on one shared H100.", "rev-vdW-DF2 relaxation of a slab, 4 runs (108 to 130 atoms): 33 to 190 s each on 16 vCPUs (AMD EPYC).", "rev-vdW-DF2 single point on a slab, with a search for lower electronic states, 3 runs (108 to 130 atoms): 26 to 388 s each on 16 vCPUs (AMD EPYC).", "r²SCAN+rVV10 single point on a slab, with a search for lower electronic states, 2 runs (108 to 130 atoms): 154 to 300 s each on 16 vCPUs (AMD EPYC, Intel Xeon).", "optB88-vdW single point on a slab, with a search for lower electronic states, 2 runs (108 to 130 atoms): 47 to 59 s each on 16 vCPUs (AMD EPYC).", "RPBE single point on a slab, with a search for lower electronic states, 2 runs (108 to 130 atoms): 34 to 48 s each on 16 vCPUs (AMD EPYC).", "rev-vdW-DF2 force constants of an adsorbate by finite differences in the DFT code, 4 runs (130 atoms): 496 to 2,393 s each on 16 vCPUs (AMD EPYC, Intel Xeon)."]}